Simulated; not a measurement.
{"property": "core-level binding energies and their shifts (XPS)", "surface": "hydroxylated α-Al₂O₃(0001), with 15.3 bridging OH per nm²", "species": "Mg(EtCp)2 (bis(ethylcyclopentadienyl)magnesium), adsorbed whole. Its Mg is bonded to 3 O of the surface. Within the adsorbate 6 Mg–C bonds opened.", "structure_from": "r²SCAN+rVV10 in our DFT code relaxed it, after a search with a learned potential. It's the lowest structure found in which the adsorbate stays whole, and its reactions, which may lead lower, weren't searched for. In that functional it lies at -1.70 eV from the clean slab and the free adsorbate.", "series": ["Core levels after adsorption of compounds of Mg on hydroxylated α-Al₂O₃(0001), with 15.3 bridging OH per nm², changing the ligands", "Core levels after adsorption of the compounds M(EtCp)2 on hydroxylated α-Al₂O₃(0001), with 15.3 bridging OH per nm², changing the central atom M", "Core levels after adsorption of Mg(EtCp)2 on the metals, nitrides and oxides that meet in selective deposition, changing the surface"], "slab": "The slab was cut from the bulk crystal, with 4 Al–O₃–Al layers, of which the lowest is held. Each outer Al was replaced by three H. Its back is bare and relaxed. Here its cell has 49 Al, 84 O, 39 H, Mg and 14 C in all, on 1.37 nm², which makes 0.73 of the added species per nm².", "definition": "A binding energy is the energy that takes one electron out of that atom's core shell, with the other electrons relaxed and the nuclei held, as in the main line of an X-ray photoelectron spectrum (XPS). It counts from the clean face's vacuum level, with the substrate's own lines held where they are on the clean face, as spectra are aligned in practice. A measured spectrum counts from the sample's Fermi level, and so lies several eV lower, so it's the distances between the lines here, the substrate's included, that compare with one. A shift is this line less the other, so that a positive one is a higher binding energy. Its initial-state part is the change in the depth of the shell's Kohn–Sham level without a hole, and its final-state part is the rest, which is negative where the hole is better screened. Satellites, multiplets and vibrations are left out.", "method": "Plane-wave PAW DFT in VASP 6.6.1, in r²SCAN, HSE06 and PBEsol, all on that one structure, with a cutoff of 450 eV, real-space projectors, Gaussian smearing of 0.05 eV, the Γ point, and the Coulomb kernel cut off across the vacuum. The PAW files are Al_GW, O, H, Mg_GW and C. Each energy is the difference of two self-consistent total energies, with and without the hole (ΔSCF). The hole is spherical and has no spin, and the rest of the core is frozen. The runs have no spin. The electron leaves the slab. Our own classical correction turns the thin slab, with a hole in every cell, into a thick solid with one hole. It treats the hole as a charge in a layered dielectric (after Komsa and Pasquarello, Phys. Rev. Lett. 110, 095505, 2013), whose permittivity is the slab's own answer to a field in r²SCAN. With a hole the bands' fillings are held, with few or no empty bands, so VASP's warnings of too few bands and of their order are expected. The energy is minimised until a step gains under 3 meV, or for at most 16 steps (twice, if those still gain over 30), in PBEsol from the ground state's orbitals, and then in each other functional from the last one's. That aims at the state which grows out of the ground state, though where the hole pulls an empty level down, electrons can drift into it. Charges are Bader's, from critic2, and count the hole's own. They're only a rough guide to a shift, since a hole makes its atom's basin swell, and the border between two atoms of one element moves easily. So a species' gain of Bader electrons overstates what the hole draws from the slab, most of all where its atom is bonded to the surface. A bond here is a distance within about 0.4 Å of the sum of two covalent radii.", "scale": "The calculation gives only differences, so each functional is made to match one measured line of each element, which no shift depends on: Mg 2p3/2 at 49.5 eV from the Fermi level in magnesium (as given by the X-Ray Data Booklet), with HSE06 made to match r²SCAN on MgCp2 gas instead; C 1s at 290.84 eV in CH4 gas (as given by Wang and Chong, 2025); O 1s at 539.9 eV in H2O gas (as given by Ozaki et al., 2016); Al 2p3/2 at 72.7 eV from the Fermi level in aluminium (as given by Preobrajenski et al., 2021), with HSE06 made to match r²SCAN on AlCl3 gas instead. ", "known_errors": "Our lab check was on OH, water and small molecules on oxides, half of them on TiO₂. r²SCAN missed 14 measured shifts between two lines of one element in one sample by 0.30 eV on average, or 11% of their mean size (HSE06 by 0.31 eV and PBEsol by 0.29 eV), and by 1.1 at most, and had the right sign in 14 of the 14 of 0.2 eV or more. It missed 4 distances between lines of unlike elements by 0.34 eV on average, or 0.16% (HSE06 by 0.26 eV and PBEsol by 0.53 eV), and by 0.5 at most. That met our own marks. It had no case like this one, with such a species on this sort of substrate, so these values' errors may be larger. The scale of Mg and Al is set in a metallic crystal, and carries over to other materials less well. On such scales r²SCAN's binding energies of gases were off from measurements by -0.1 to +0.1 eV for Sn, -1.2 to -0.3 eV for Ti, -1.1 to -0.3 eV for Cr, +0.3 to +0.4 eV for Fe and +0.2 to +0.9 eV for Co (at most 0.3%), and no other element was tested. A distance between such a line and another element's has that error too, and shifts between like compounds should be surer. On the molecules by which we chose the PAW files, r²SCAN's shifts differed on average from those of all-electron PySCF, whose whole core relaxes, by 0.29 eV for Mg (12%; 4 molecules; 0.07 eV in the final-state part alone), 0.05 eV for C (1%; 10 molecules; 0.03 eV in the final-state part alone), 0.03 eV for O (2%; 8 molecules; 0.05 eV in the final-state part alone) and 0.15 eV for Al (6%; 6 molecules; 0.09 eV in the final-state part alone). In tests on a few insulators and semiconductors, a line moved by 0.03 eV on average and 0.16 at most with the holes twice as far apart, at the same coverage (21 holes, in PBEsol); by 0.03 eV on average and 0.10 at most with a thicker slab (9 holes, in PBEsol); by 0.01 eV on average and 0.08 at most with a finer k-mesh (15 holes, in PBEsol); by 0.03 eV on average and 0.13 at most with a cutoff of 600 eV and exact projectors (9 holes, in r²SCAN). Between our thin slabs of one compound, the distance of the substrate's own lines from each other varies by up to about 0.4 eV (0.7 in SrTiO₃). No shift of a surface species from a free molecule was checked against measurements, and such a one also has the error of the face's vacuum level. The lines are for this coverage, and include the field of the species in the other cells. In three PBEsol tests outside metals, a quarter of the coverage moved a line by 0.14 to 0.37 eV, or 14 to 27% of the species' change to the vacuum level. A line also depends on its structure: bonds 0.02 Å shorter moved one molecule's Hf 4f by 0.22 eV.", "doubts_on_the_structure": ["It counts as whole, but has 8 Mg–C bonds stretched by over 18%, and so has gone part of the way to a reaction."], "substrate": {"about": "Its own lines are of a hole on one atom near the clean slab's middle, which is only 4 Å under its outermost atoms, moved by their initial-state shifts to the mean of that element's atoms there.", "binding_energy_eV": {"Al 2p3/2": {"r²SCAN": 77.52, "HSE06": 77.42, "PBEsol": 77.28}, "O 1s": {"r²SCAN": 534.24, "HSE06": 534.16, "PBEsol": 534.34}}, "standard_deviation_of_those_atoms'_levels_in_r²SCAN_eV": {"Al": 0.13, "O": 0.04}, "electronic_permittivity_in_the_slab's_middle_in_r²SCAN": 3.1, "change_of_the_vacuum_level_from_the_clean_face's_in_r²SCAN_eV": 1.4}, "lines": [{"line": "Mg 2p3/2", "atom": "Mg1", "which_is": "Mg in Mg(EtCp)2, bonded to 2 C, and to 3 O of the surface", "atoms_like_it_with_itself": 1, "bond_lengths_ang": {"C": [2.29, 2.55], "surface O": [2.03, 2.08, 2.13]}, "height_over_the_clean_face's_outermost_heavy_atom_ang": 1.5, "binding_energy_eV": {"r²SCAN": 54.45, "HSE06": 54.54, "PBEsol": 54.24}, "shifts": [{"from": "free Mg(EtCp)2's Mg bonded to 10 C", "eV": {"r²SCAN": -1.9, "HSE06": -1.82, "PBEsol": -1.95}, "initial-state_part_in_r²SCAN_eV": -1.03, "final-state_part_in_r²SCAN_eV": -0.87}], "in_r²SCAN": {"bader_charge_without_and_with_the_hole_e": [1.67, 2.06], "species'_gain_of_bader_electrons_with_the_hole": 0.18, "correction_for_the_hole's_images_already_included_eV": 2.46}}, {"line": "C 1s", "atom": "C2", "which_is": "C in Mg(EtCp)2, bonded to H, 2 C and Mg", "atoms_like_it_with_itself": 2, "bond_lengths_ang": {"H": [1.08], "C": [1.42, 1.42], "Mg": [2.55]}, "height_over_the_clean_face's_outermost_heavy_atom_ang": 3.0, "binding_energy_eV": {"r²SCAN": 287.13, "HSE06": 287.12, "PBEsol": 287.29}, "shifts": [{"from": "free Mg(EtCp)2's C bonded to H, 2 C and Mg (the mean of 2 such atoms, at 289.63 eV in r²SCAN)", "eV": {"r²SCAN": -2.49, "HSE06": -2.55, "PBEsol": -2.44}, "initial-state_part_in_r²SCAN_eV": -1.56, "final-state_part_in_r²SCAN_eV": -0.93}], "in_r²SCAN": {"bader_charge_without_and_with_the_hole_e": [-0.27, -1.31], "species'_gain_of_bader_electrons_with_the_hole": 0.12, "correction_for_the_hole's_images_already_included_eV": 2.57}}, {"line": "C 1s", "atom": "C3", "which_is": "C in Mg(EtCp)2, bonded to H and 2 C", "atoms_like_it_with_itself": 6, "bond_lengths_ang": {"H": [1.09], "C": [1.4, 1.42]}, "height_over_the_clean_face's_outermost_heavy_atom_ang": 3.0, "binding_energy_eV": {"r²SCAN": 287.2, "HSE06": 287.2, "PBEsol": 287.35}, "shifts": [{"from": "free Mg(EtCp)2's C bonded to H, 2 C and Mg (the one at 289.63 eV in r²SCAN, 1.42, 1.42 and 2.32 Å from its heavy neighbours)", "eV": {"r²SCAN": -2.43, "HSE06": -2.47, "PBEsol": -2.39}, "initial-state_part_in_r²SCAN_eV": -1.57, "final-state_part_in_r²SCAN_eV": -0.86}], "in_r²SCAN": {"bader_charge_without_and_with_the_hole_e": [-0.15, -1.25], "species'_gain_of_bader_electrons_with_the_hole": 0.1, "range_of_the_like_atoms'_initial-state_shifts_from_this_one_eV": [-0.13, 0.17], "correction_for_the_hole's_images_already_included_eV": 2.58}}, {"line": "C 1s", "atom": "C4", "which_is": "C in Mg(EtCp)2, bonded to 3 C", "atoms_like_it_with_itself": 2, "bond_lengths_ang": {"C": [1.41, 1.42, 1.51]}, "height_over_the_clean_face's_outermost_heavy_atom_ang": 2.9, "binding_energy_eV": {"r²SCAN": 287.29, "HSE06": 287.3, "PBEsol": 287.48}, "shifts": [{"from": "free Mg(EtCp)2's C bonded to 3 C and Mg", "eV": {"r²SCAN": -2.52, "HSE06": -2.56, "PBEsol": -2.47}, "initial-state_part_in_r²SCAN_eV": -1.6, "final-state_part_in_r²SCAN_eV": -0.92}], "in_r²SCAN": {"bader_charge_without_and_with_the_hole_e": [-0.13, -1.22], "species'_gain_of_bader_electrons_with_the_hole": 0.12, "range_of_the_like_atoms'_initial-state_shifts_from_this_one_eV": [0.0, 0.19], "correction_for_the_hole's_images_already_included_eV": 2.56}}, {"line": "C 1s", "atom": "C5", "which_is": "C in Mg(EtCp)2, bonded to 3 H and C", "atoms_like_it_with_itself": 2, "bond_lengths_ang": {"H": [1.09, 1.09, 1.1], "C": [1.53]}, "height_over_the_clean_face's_outermost_heavy_atom_ang": 3.5, "binding_energy_eV": {"r²SCAN": 288.52, "HSE06": 288.5, "PBEsol": 288.56}, "shifts": [{"from": "free Mg(EtCp)2's C bonded to 3 H and C (the mean of 2 such atoms, at 290.33 eV in r²SCAN, which lie from 290.26 to 290.39)", "eV": {"r²SCAN": -1.81, "HSE06": -1.84, "PBEsol": -1.8}, "initial-state_part_in_r²SCAN_eV": -1.08, "final-state_part_in_r²SCAN_eV": -0.73}], "in_r²SCAN": {"bader_charge_without_and_with_the_hole_e": [0.01, -1.1], "species'_gain_of_bader_electrons_with_the_hole": 0.08, "range_of_the_like_atoms'_initial-state_shifts_from_this_one_eV": [0.0, 0.32], "correction_for_the_hole's_images_already_included_eV": 2.64}}, {"line": "C 1s", "atom": "C6", "which_is": "C in Mg(EtCp)2, bonded to 2 H and 2 C", "atoms_like_it_with_itself": 2, "bond_lengths_ang": {"H": [1.1, 1.1], "C": [1.51, 1.53]}, "height_over_the_clean_face's_outermost_heavy_atom_ang": 3.1, "binding_energy_eV": {"r²SCAN": 288.53, "HSE06": 288.53, "PBEsol": 288.6}, "shifts": [{"from": "free Mg(EtCp)2's C bonded to 2 H and 2 C", "eV": {"r²SCAN": -2.0, "HSE06": -2.03, "PBEsol": -1.98}, "initial-state_part_in_r²SCAN_eV": -1.19, "final-state_part_in_r²SCAN_eV": -0.81}], "in_r²SCAN": {"bader_charge_without_and_with_the_hole_e": [0.07, -1.08], "species'_gain_of_bader_electrons_with_the_hole": 0.08, "correction_for_the_hole's_images_already_included_eV": 2.59}}, {"line": "O 1s", "atom": "O7", "which_is": "surface O bonded to H and 2 Al, and to Mg of the species", "atoms_like_it_with_itself": 3, "bond_lengths_ang": {"H": [0.98], "Al": [1.85, 1.99], "species Mg": [2.03]}, "hydrogen_bonds": ["donated to O, 2.04 Å from the H", "donated to O, 2.06 Å from the H"], "height_over_the_clean_face's_outermost_heavy_atom_ang": 0.0, "binding_energy_eV": {"r²SCAN": 535.92, "HSE06": 535.84, "PBEsol": 535.89}, "shifts": [{"from": "the substrate's own line", "eV": {"r²SCAN": 1.68, "HSE06": 1.68, "PBEsol": 1.55}, "initial-state_part_in_r²SCAN_eV": 1.07, "final-state_part_in_r²SCAN_eV": 0.61}], "in_r²SCAN": {"bader_charge_without_and_with_the_hole_e": [-1.54, -0.97], "range_of_the_like_atoms'_initial-state_shifts_from_this_one_eV": [-0.07, 0.27], "correction_for_the_hole's_images_already_included_eV": 2.31}}], "agreement_of_the_functionals": {"shifts_whose_sign_they_agree_on": 7, "shifts_whose_sign_they_disagree_on": 0, "their_mean_span": "0.09 eV, or 4% of the shifts' mean size"}, "clean_face's_top_atoms'_binding_energies_in_r²SCAN_eV": ["O bonded to H and 2 Al, 0.0 Å deep: 535.89", "O bonded to 4 Al, 2.2 Å deep: 534.48"], "structure": {"about": "In Å, with z along the outward normal. The atoms with lines are numbered, and the rest of the species and the slab's nearest atoms follow.", "cell_ang": [[12.576, 0.0, 0.0], [-6.288, 10.891, 0.0], [0.0, 0.0, 22.0]], "atoms": ["Mg1 0.00 0.00 0.00", "C2 -1.92 0.68 1.53", "C3 2.14 -2.38 1.51", "C4 -3.33 0.85 1.47", "C5 -5.73 0.26 2.05", "C6 -4.36 -0.24 1.62", "O7 -0.22 1.34 -1.51", "C -3.57 2.24 1.37", "C -2.33 2.92 1.38", "C -1.31 1.97 1.50", "H -1.46 -0.23 1.89", "H -3.99 -0.96 2.37", "H -4.47 -0.81 0.69", "H -6.43 -0.56 2.18", "H -5.67 0.81 3.00", "H -6.17 0.95 1.32", "H -4.55 2.71 1.42", "H -2.21 4.00 1.40", "H -0.26 2.21 1.62", "C 1.22 -0.33 1.91", "C 0.96 -1.74 1.93", "C -0.22 -2.42 2.56", "C -1.18 -3.12 1.59", "C 3.13 -1.40 1.28", "C 2.58 -0.14 1.52", "H 0.65 0.39 2.49", "H 0.15 -3.17 3.27", "H -0.78 -1.70 3.16", "H -0.66 -3.89 1.01", "H -1.61 -2.41 0.88", "H -2.00 -3.60 2.12", "H 2.29 -3.45 1.47", "H 4.18 -1.61 1.04", "H 3.11 0.80 1.50", "H -1.12 1.71 -1.52", "Al 0.93 2.49 -2.39", "Al 0.04 -0.11 -2.85", "H 3.36 -2.38 -0.62", "H -4.35 2.68 -0.61", "H -5.53 0.70 -0.61", "H 4.32 -0.40 -0.62", "H -3.13 0.88 -0.59", "O -1.07 -1.04 -1.44", "H -1.92 3.50 -0.61", "O 1.38 -0.63 -1.50", "H -3.38 -2.10 -0.64", "H 0.95 -3.41 -0.61", "H -1.37 -3.46 -1.31", "H -0.01 -5.66 -0.63", "O -3.75 -1.82 -1.48", "H -0.69 -1.94 -1.48", "H 2.61 2.13 -0.63", "O 1.22 1.02 -3.67", "H 2.17 -0.04 -1.48", "O -0.45 2.92 -3.65", "H -5.97 -1.59 -1.42", "O 2.44 1.95 -1.56", "O -1.55 0.29 -3.66"]}, "run_times": ["the ground state of a slab in VASP, in PBEsol and then r²SCAN and then HSE06, with its answer to a field (187 atoms): 2,017 s on 16 vCPUs (AMD EPYC).", "a core hole of a slab in VASP, in PBEsol and then r²SCAN and then HSE06, 7 runs (187 atoms): 791 to 2,298 s each on 16 vCPUs (AMD EPYC, Intel Xeon)."]}